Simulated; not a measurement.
{"formula": "YCo3Zn2", "space_group": "P6/mmm", "property": "electric field gradients and quadrupole couplings", "method": {"name": "r²SCAN", "program": "dft", "known_error": "In our tests on 74 crystals, none a known magnet or with a U, 83 quadrupole couplings lay typically 10% from the measured ones, but small ones can be far off, and in four salts with nearly degenerate d orbitals Fe's Mössbauer splittings were mostly 1.6 to 3 times too large."}, "notes": ["The gradients are for atoms at rest. Vzz is the tensor's principal value of largest size. A coupling is the size of eQVzz/h, for the isotope's tabulated quadrupole moment Q (Stone, IAEA, INDC(NDS)-0833, 2021).", "The gradients are those of the magnetic state, whose order, uneven filling of the orbitals or slight distortion can give a site a gradient or an asymmetry that the structure's symmetry forbids. Where it makes a site's atoms differ, the largest is given. An NQR line leaves out the hyperfine field of that order, which would split it.", "The remaining notes are on the crystal's structure and ground state.", "r²SCAN puts the magnetic metals Cr, Fe and Co too low in energy beside many of their compounds, so one that has been made can seem unstable, most of all where that element is among its competing phases.", "r²SCAN can give a metal moments that are too large, or that the real one lacks, and can choose the wrong order."], "caution": "Some of these results are doubtful; see the notes after them.", "values": {"sites": {"Y": {"Vzz_1e21_V_per_m2": -0.23, "asymmetry": 0.0}, "Co": {"Vzz_1e21_V_per_m2": -1.4, "asymmetry": 0.92, "Vzz_axis": "along c", "isotope": "59Co", "quadrupole_coupling_size_MHz": 14.2, "highest_NQR_line_MHz": 2.77}, "Zn": {"Vzz_1e21_V_per_m2": -9.06, "asymmetry": 0.0, "isotope": "67Zn", "quadrupole_coupling_size_MHz": 26.7, "highest_NQR_line_MHz": 8.02}}}, "structure": {"cell": {"a": 5.001, "c": 4.074}, "sites": [["Y", "1a", 0, 0, 0], ["Co", "3g", 0.5, 0, 0.5], ["Zn", "2c", "1/3", "2/3", 0]], "relaxed_in": "r²SCAN", "starting_structure": "a guess, made by putting other elements into a known structure and scaling its cell"}, "ground_state": {"method": "r²SCAN", "program": "dft", "energy_above_hull_meV_per_atom": 56, "magnetic_order": "ferromagnetic"}, "notes_on_the_results": {"notes": ["By Löwdin's projections, Co's d orbitals hold 7.85 electrons, and dxy + dx²−y² − (dxz + dyz)/2 − dz² is −0.12, with z along the axis of Vzz. These counts move charge from anions to cations, so they compare only between sites with like neighbours, and to about 0.03 electron. A positive imbalance makes Vzz more positive, but uneven p orbitals, which aren't counted, often outweigh it.", "At Y and Zn, a coarser mesh of k-points may change the gradient by up to a quarter, or by 0.04 × 10²¹ V/m² where it is small.", "Where the asymmetry is near 1, Vzz's sign and axis say little."]}, "run_times": {"this_property": ["r²SCAN single point with electric field gradients, 2 runs (6 atoms, spin-polarised): 26 s (2,704 k-points) and 35 s (5,120 k-points) on 16 vCPUs (AMD EPYC).", "r²SCAN single point (6 atoms, 1,200 k-points, spin-polarised): 41 s on 4 vCPUs (AMD EPYC).", "Together these used 19 vCPU-minutes."]}}